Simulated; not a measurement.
{"formula": "ZrO2", "space_group": "P2_1/c", "property": "point defect", "of": {"defect": "Au on Zr's site"}, "method": {"name": "HSE06 supercell at one k-point, with the atoms relaxed from where r²SCAN left them after a search in PBEsol, and corrected for its size, with r²SCAN's changes of energy in a larger supercell of 144 atoms", "program": "VASP 6.6.1, with our DFT code for the band gap and the permittivities, and pydefect 0.10.1 for the correction", "known_error": "Twelve levels of V to Ni in five semiconductors, none an oxide or halide, lay 0.2 eV too near the valence band on average and up to 0.75; those tests had no larger supercell, no relaxation in the hybrid and no 4d or 5d guest. This method failed a later check on impurities of many sorts, though it would have passed without the cases in Ge. It missed 11 of 52 measured levels, and we allowed at most a fifth. With each missed one put at a band edge, it was off by 17% of the gap on average, and a guess of mid-gap by 24%. That leaves out 54 more, which it hadn't settled or hadn't been run for. Of the 33 in hosts other than Ge it missed 2, and was off by 9%, against that guess's 24%."}, "notes": ["Charges from +1 to −3 were calculated, in a supercell of 72 atoms whose images lie 9.6 Å apart. There, at one mean-value k-point, away from Γ, VASP relaxed 50 defect structures with PBEsol, and then, with r²SCAN, the best at each charge that the defect held. A relaxation stops, often at its first step in the second functional, once it is predicted to gain under 4 meV more in the first or 8 meV in the second, and that gain is counted. One that runs out of steps may have up to 50 meV left. The size correction (after Kumagai and Oba) uses a static permittivity of 17 to 23 by axis.", "Where Au has a partly filled d or f shell, its levels are less sure, since its starting structures and spins come from semilocal functionals, and a hybrid too can misplace such a shell.", "Each charge's spin was chosen at a k-point that splits degenerate levels, and in PBEsol unless another came close there, so a higher one may be the true one. Only the nearest neighbours are listed, so longer bonds may be left out.", "Spin–orbit coupling is left out, though it is strong in the 5d shell of Au, so any level or spin that involves that shell is less sure.", "The remaining notes are on the crystal's structure and ground state.", "The gap in r²SCAN is typically 20 to 30% too narrow, by our tests."], "caution": "Some of these results are doubtful; see the notes after them.", "structure": {"cell": {"a": 5.154, "b": 5.225, "c": 5.332, "beta": 99.41}, "sites": [["Zr", "4e", 0.2239, 0.0422, 0.2903], ["O", "4e", 0.0503, 0.7427, 0.5222], ["O", "4e", 0.4313, 0.1674, 0.6551]], "relaxed_in": "r²SCAN", "starting_structure": "a measured one from the Crystallography Open Database"}, "values": {"host_band_gap_eV": 5.26, "stable_charges": [1, -1, -2, -3], "transition_levels": [{"charges": "+1/-1", "above_valence_band_eV": 1.34, "below_conduction_band_eV": 3.92}, {"charges": "-1/-2", "above_valence_band_eV": 3.25, "below_conduction_band_eV": 2.01}, {"charges": "-2/-3", "above_valence_band_eV": 3.69, "below_conduction_band_eV": 1.56}], "capture_of_a_carrier": {"charge_before": -2, "captures": "hole", "zero_phonon_line_eV": 3.25, "relaxation_energy_eV": 1.26, "mean_phonon_energy_meV": 65, "huang_rhys_factor": 19.2, "classical_barrier_to_nonradiative_capture_eV": 0.79, "emission_peak_if_radiative_eV": 1.99, "emission_width_at_300_K_eV": 0.73}}, "ground_state": {"method": "r²SCAN", "program": "our DFT code", "energy_above_hull_meV_per_atom": 0, "magnetic_order": "none"}, "notes_on_the_results": {"notes": ["VASP then relaxed the perfect cell and five of the defect's structures in HSE06, on the same lattice. The perfect cell's atoms moved by up to 0.01 Å, which gained 0.03 eV, and the defect's structures were given the same moves beforehand. The valence-band top is the perfect cell's highest level, moved by r²SCAN's step from its k-point to the true top. The gap of 5.26 eV is HSE06's by our DFT code on r²SCAN's structure, plus the 0.05 eV by which relaxing widened it at the cell's k-point.", "With r²SCAN, VASP also relaxed the states that are stable or nearly so in a larger supercell, of 144 atoms whose images lie 12.5 Å apart, and corrected them likewise. That changed their energies by +0.05 eV at +1, +0.04 eV at 0, +0.04 eV at −1, +0.01 eV at −2 and +0.03 eV at −3. HSE06 wasn't run in that cell, and its energies at those charges are given the same changes.", "As the Fermi level rises through the gap, the defect's charge goes from +1 to −1, then −2, then −3. (+1/−1) lies 1.34 eV above the valence-band top and 3.92 eV below the conduction-band bottom. It takes more than one electron at once (negative U), and there the charge 0 lies 0.31 eV higher. (−1/−2) lies 3.25 eV above the valence-band top and 2.01 eV below the conduction-band bottom. (−2/−3) lies 3.69 eV above the valence-band top and 1.56 eV below the conduction-band bottom.", "Counting from the valence-band top, the study from r²SCAN's energies, in HSE06's gap of 5.21 eV on r²SCAN's structure, has (+1/−1) at 1.50 eV; (−1/−2) at 3.31 eV; (−2/−3) at 3.70 eV.", "At a charge of −1, it has 4 O at 1.95 to 2.01 Å, where Zr had 7 O at 2.05 to 2.27 Å (of which 3 O are now 2.95 to 3.05 Å away), and lies 0.8 Å off the site. At a charge of −2, with one unpaired electron and 56% of the atoms' spin on one Au, it has 4 O at 2.05 to 2.23 Å, where Zr had 7 O at 2.05 to 2.27 Å (of which 3 O are now 2.91 to 3.01 Å away), and lies 0.7 Å off the site. At a charge of −3, it has 3 O at 2.03 to 2.25 Å, where Zr had 7 O at 2.05 to 2.27 Å (of which 4 O are now 2.64 to 3.30 Å away), and lies 1.0 Å off the site. At a charge of +1, it has 6 O at 1.95 to 2.08 Å, where Zr had 7 O at 2.05 to 2.27 Å (of which 1 O is now 2.90 Å away), and lies 0.3 Å off the site.", "The defect's own relaxation in HSE06 gained 0.04 eV at +1, 0.02 eV at 0, 0.02 eV at −1, 0.01 eV at −2 and 0.02 eV at −3.", "At a charge of −2 the defect can capture a hole from the valence-band top, which frees 3.25 eV. The atoms then move, by 2.0 amu^½ Å in mass-weighted distance, and give 1.26 eV to phonons, so the emission peaks at 1.99 eV. Of that relaxation, 0.29 eV is the correction for the cell's size, mostly for the ions' polarisation beyond it. The motion and its forces are only those within the cell. By the forces that set off that motion, the phonons' mean energy is 65 meV, and so the Huang–Rhys factor is 19. That makes the band 0.68 eV wide at half its height in the cold, and 0.73 eV at 300 K. The two states' parabolas cross 0.79 eV up, which is the classical barrier to capture without light. Any error in HSE06's gap passes into these energies. Stiff modes rule the phonons' mean energy, so the Huang–Rhys factor is a lower bound. This isn't the light of a transition within Au's own d or f shells, which wasn't calculated. In our one test, HSE06 put the emission of C in GaN 0.6 eV too low.", "HSE06 often makes so wide a gap too narrow, by a few tenths of an eV or, in the widest, by over 2 eV, so levels may lie further from one edge or both than is given, and one just inside the true gap may be missed.", "The functionals r²SCAN, HSE06 and DD-RSH-CAM agree that this defect can turn positive (a donor level) or negative (an acceptor level), and that it is stable at a charge of +1, −1, −2 and −3. A level counts here however deep it is, and needn't dope the crystal. Of the levels that can be compared, (−1/−2) differs most: r²SCAN, HSE06 and DD-RSH-CAM put it 64%, 62% and 58% of the way up their gaps, and differ by 6% of the gap. These results aren't independent: each hybrid starts from r²SCAN's structures and spins and tries no other charge, and r²SCAN takes HSE06's band edges.", "Across a series of dopants on Zr's site in this crystal, r²SCAN, HSE06 and DD-RSH-CAM mostly agree on the trend of the levels that all three give as values. Among 13 dopants, 30 pairs of those levels have the same charges and lie at least 5% of the gap apart in some functional, and all three put 29 of these pairs in the same order. That leaves out any level that one of them doesn't settle, on which they may agree less. On whether a dopant can turn positive, negative, both or neither anywhere in the gap, they agree for 10 of the 10 whose stable charges all three give."]}, "run_times": {"this_property": ["Our DFT code, r²SCAN single point (12 atoms, 72 k-points): 8 s on 4 vCPUs (AMD EPYC).", "Our DFT code, HSE06 single point with band energies (12 atoms, 40 k-points, bands at 5 k-points): 29 s on 16 vCPUs (AMD EPYC).", "Our DFT code, r²SCAN single point with band energies (12 atoms, 126 k-points, bands at 4 k-points): 7 s on 4 vCPUs (AMD EPYC).", "Our DFT code, r²SCAN DFPT Γ-point phonons, permittivity and Born charges with their ground state (12 atoms, 72 k-points, further k-points of its own for the field's response): 28 s on 16 vCPUs (Intel Xeon).", "pydefect, finite-size charge corrections, 60 runs: 1 to 3 s each on 4 vCPUs, summing to 2.4 min.", "Its runs, timed or not, include those on the perfect crystal, and the semilocal search for the defect's structures."]}}